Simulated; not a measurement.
{"formula": "C6H5O2N", "space_group": "P-1", "property": "Bader charges", "method": {"name": "r²SCAN+rVV10, with Bader's analysis of the density", "program": "our DFT code", "known_error": "In our tests on over 100 crystals, our DFT code's and VASP's mean charges of an element differed by 0.01 e in the median, and by about 0.3 e at most, in perchlorates, where our DFT code's match a calculation with all the electrons."}, "notes": ["Sites are numbered by element in the order of the structure's list, and are given only where an element's atoms differ by 0.05 e or more.", "A Bader charge is not an oxidation state: in a salt it's usually smaller, and in an alloy it also counts how the atoms share the space.", "Our own script averages the atoms' charges, and gives any maximum of the density on a bond between two like atoms of a non-metal or metalloid to those atoms.", "The remaining notes are on the crystal's structure and ground state.", "In a crystal of molecules, the gap in r²SCAN+rVV10 was typically 35 to 45% narrower than by G₀W₀ in our tests."], "caution": "The crystal's structure or ground state is in some doubt; see the notes after the results.", "values": {"mean_charges_e": {"C": 0.46, "H": 0.21, "O": -1.24, "N": -1.34}, "charges_of_unlike_sites_e": {"C1": 0.53, "C2": -0.01, "C3": -0.02, "C4": 1.71, "C5": 0.54, "C6": 0.0, "H1": 0.1, "H2": 0.12, "H3": 0.63, "H4": 0.12, "H5": 0.11}, "mean_basin_volumes_Å3": {"C": 9.1, "H": 4.9, "O": 17.4, "N": 13.7}}, "structure": {"cell": {"a": 6.25, "b": 6.965, "c": 7.431, "alpha": 103.75, "beta": 114.36, "gamma": 107.87}, "sites": [["C", "2i", 0.0341, 0.3047, 0.1374], ["C", "2i", 0.0557, 0.2946, 0.3275], ["C", "2i", 0.2477, 0.2431, 0.4531], ["C", "2i", 0.2825, 0.2335, 0.6622], ["C", "2i", 0.3725, 0.2118, 0.1883], ["C", "2i", 0.4091, 0.2007, 0.3819], ["H", "2i", 0.0736, 0.6732, 0.622], ["H", "2i", 0.1151, 0.659, 0.9669], ["H", "2i", 0.1592, 0.2765, 0.865], ["H", "2i", 0.4402, 0.8405, 0.5251], ["H", "2i", 0.4882, 0.1766, 0.1216], ["O", "2i", 0.127, 0.2884, 0.715], ["O", "2i", 0.442, 0.1786, 0.769], ["N", "2i", 0.1905, 0.2646, 0.0701]], "relaxed_in": "r²SCAN+rVV10", "starting_structure": "a measured one from the Crystallography Open Database"}, "ground_state": {"method": "r²SCAN+rVV10", "program": "our DFT code", "energy_above_hull_meV_per_atom": 211, "magnetic_order": "none"}, "notes_on_the_results": {"notes": ["The remaining notes are on the crystal's structure and ground state.", "Its volume ends 8% smaller than in the measured structure from which it began. The calculation leaves out thermal and zero-point expansion.", "Learned potentials relaxed some other structures of this formula and put them higher, and DFT didn't calculate them, so one may still be lower."]}, "run_times": {"this_property": ["Our DFT code, r²SCAN+rVV10 single point with Bader charges (28 atoms, 150 k-points): 22 s on 16 vCPUs (AMD EPYC)."]}}